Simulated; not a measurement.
{"formula": "LiC2O2", "space_group": "C2/m", "property": "relaxed structure and formation energy", "method": {"name": "r²SCAN", "program": "dft", "known_error": "On oxides and halides in our tests, it missed measured formation enthalpies by 0.07 eV per atom and volumes by 1% on average. Its competing phases and elements may have used any of our builds. Put on one zero, their energies agreed within 0.13 meV per atom in nine of ten, but about one magnetic run in fifty ended in another state."}, "notes": ["The hull is built from a list of measured and predicted phases of these elements, in the same method. Most of those were relaxed by a learned potential and then loosely by DFT, which in a few left the potential's cell as it was.", "A label such as C1 counts that element's sites, in the structure's order.", "The formation energy is relative to bcc Li, graphite and O₂ molecules.", "Our list of phases has no other structure of this formula, so none was compared.", "The gap in r²SCAN is typically 20 to 30% too narrow, by our tests."], "values": {"formation_energy_eV_per_atom": -1.125, "energy_above_hull_meV_per_atom": 294, "cohesive_energy_eV_per_atom": 5.62, "band_gap_eV": 2.57, "gap_is_direct": false, "least_direct_gap_eV": 2.92, "density_g_per_cm3": 1.91, "volume_Å3_per_atom": 10.97, "magnetic_order": "none", "dimensions_of_bonding": 3, "is_polar": false, "nearest_neighbours_Å": {"C–O": 1.25, "Li–O": 1.94}, "neighbours": {"Li": "4 O (2 at 1.94 and 2 at 1.97 Å) [LiO₄, with angles of 89, 109, 113 and 118°]", "C1": "1 O at 1.25 Å and 2 C at 1.47 Å", "C2": "1 O at 1.25 Å and 2 C at 1.47 Å", "O1": "1 C at 1.25 Å and 2 Li at 1.97 Å", "O2": "1 C at 1.25 Å and 2 Li at 1.94 Å"}, "shortest_distances_of_other_pairs_Å": {"Li–Li": 2.78}, "lowest_mixture_of_other_formulas": [{"formula": "Li2CO3", "space_group": "C2/c", "share_of_atoms": 0.6, "formation_energy_eV_per_atom": -2.024, "structure_is_from": "the Materials Project"}, {"formula": "C", "share_of_atoms": 0.25}, {"formula": "CO2", "space_group": "Pa-3", "share_of_atoms": 0.15, "formation_energy_eV_per_atom": -1.365, "structure_is_from": "the Materials Project"}], "energy_above_that_mixture_meV_per_atom": 294}, "structure": {"cell": {"a": 7.126, "b": 9.53, "c": 3.294, "beta": 101.2}, "sites": [["Li", "4g", 0, 0.1459, 0], ["C", "4h", 0, 0.3914, 0.5], ["C", "4i", 0.3603, 0, 0.334], ["O", "4h", 0, 0.2597, 0.5], ["O", "4i", 0.1925, 0, 0.1342]], "relaxed_in": "r²SCAN", "before_relaxation": {"source": "a calculated one from the Materials Project", "space_group": "C2/m", "cell": {"a": 7.248, "b": 9.662, "c": 3.38, "beta": 102}, "sites": [["Li", "4g", 0, 0.1473, 0], ["C", "4h", 0, 0.3922, 0.5], ["C", "4i", 0.3613, 0, 0.3352], ["O", "4h", 0, 0.2611, 0.5], ["O", "4i", 0.1935, 0, 0.1374]]}}, "notes_on_the_results": {"notes": ["DFT reaches this structure both by itself and after a learned potential has taken the relaxation's first steps. No distortion of lower symmetry was looked for, except any that an order of spins or orbitals brings, so the crystal may be unstable against one.", "Through its 4 O, Li shares an edge with 1 Li, and corners with 2 Li (Li–O–Li 113°). That count leaves out C.", "The relaxed crystal is itself among the listed phases, one from the Materials Project, and the Materials Project or the COD lists a sample in its space group.", "No moments survive from a start with parallel spins.", "The band gap is indirect, from the zone-boundary point k = (0, 1, 0) to the zone-boundary point k = (0, 1, 0.5). The least direct gap lies at a point near k = (0, 0.5, 0.5). Here k is in the reciprocal axes of the conventional cell."]}, "run_times": {"relaxation_and_ground_state": ["r²SCAN single point, 3 runs (10 atoms): from 10 s (90 k-points, spin-polarised) to 15 s (96 k-points, spin-polarised) on 4 vCPUs (Intel Xeon), summing to 39 s.", "r²SCAN relaxation, 3 runs (10 atoms): from 4 s (96 k-points, 2 steps) to 11 s (54 k-points, 7 steps) on 4 vCPUs, summing to 25 s.", "r²SCAN single point with band energies, 2 runs (10 atoms, 96 k-points): 8 s (bands at 28 k-points) and 17 s (bands at 171 k-points) on 4 vCPUs (Intel Xeon Platinum 8259CL).", "Together these used 5.9 vCPU-minutes."]}}